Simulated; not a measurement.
{"formula": "Ag2CdSiTe4", "space_group": "I-42m", "property": "point defect", "of": {"defect": "Te on Si's site"}, "method": {"name": "r²SCAN+rVV10 supercell at one k-point, searched from several starting structures in PBEsol, corrected for its size, and set against HSE06's band edges", "program": "VASP 6.6.1, with our DFT code for the band edges and the permittivity, and pydefect 0.10.1 for the correction", "known_error": "This sort of defect wasn't checked systematically, but donors' levels deeper than 0.1 eV were 0.4 eV from measured ones on average, and anion vacancies' 0.6 eV; formation energies were 0.5 eV off for Schottky and Frenkel pairs, nearly all in halides, and a like calculation of neutral oxygen vacancies was 0.8 eV off."}, "notes": ["Charges from +2 to −2 were calculated, in a supercell of 48 atoms whose images lie 11.7 Å apart. There, at one mean-value k-point, away from Γ, VASP relaxed 16 defect structures with PBEsol, and then, with r²SCAN+rVV10, the best at each charge that the defect held. A relaxation stops, often at its first step in the second functional, once it is predicted to gain under 4 meV more in the first or 8 meV in the second, and that gain is counted. One that runs out of steps may have up to 50 meV left. The size correction (after Kumagai and Oba) uses a static permittivity of 11.0 to 12.1 by axis.", "The remaining notes are on the crystal's structure and ground state.", "r²SCAN+rVV10 puts Cu's and Ag's filled d levels too high, so such a compound's gap is typically 0.6 to 1.1 eV too narrow, and can close.", "With spin–orbit coupling a gap in r²SCAN+rVV10 is usually too narrow, so it needn't be nearer the real one than the gap without."], "caution": "Some of these results are doubtful; see the notes after them.", "values": {"host_band_gap_eV": 1.11, "stable_charges": [1, 0, -1], "transition_levels": [{"charges": "+1/0", "above_valence_band_eV": 0.15, "below_conduction_band_eV": 0.96}, {"charges": "0/-1", "above_valence_band_eV": 1.0, "below_conduction_band_eV": 0.11}], "formation_energy_with_fermi_level_at_valence_band_top_eV": {"+2": 1.47, "+1": 1.23, "0": 1.38, "-1": 2.38, "-2": 3.58}, "formation_energy_with_fermi_level_in_mid_gap_eV": 1.38, "growth_for_these_energies": {"favours_the_defect": "most", "chemical_potentials_from_elements_at_0_K_eV": {"Te": 0.0, "Si": -0.25}, "in_equilibrium_with": ["the phases into which the crystal would decompose, in its place", "elemental Te", "solid CdTe from the Materials Project", "solid Ag₈SiTe₆ from Alexandria"]}, "opposite_growth": {"chemical_potentials_from_elements_at_0_K_eV": {"Te": -0.01, "Si": -0.23}, "in_equilibrium_with": ["the phases into which the crystal would decompose, in its place", "solid CdTe from the Materials Project", "solid Ag₈SiTe₆ from Alexandria", "solid Si₂Te₃ from our own calculations"], "adds_to_formation_energy_eV": 0.03}, "unpaired_electrons": {"+1": 1, "0": 0, "-1": 1}, "capture_of_a_carrier": {"charge_before": 1, "captures": "electron", "zero_phonon_line_eV": 0.96, "relaxation_energy_eV": 0.11, "mean_phonon_energy_meV": null, "huang_rhys_factor": null, "classical_barrier_to_nonradiative_capture_eV": null, "emission_peak_if_radiative_eV": 0.85, "emission_width_at_300_K_eV": 0.18}}, "structure": {"cell": {"a": 6.269, "c": 12.613}, "sites": [["Ag", "4d", 0, 0.5, 0.25], ["Cd", "2a", 0, 0, 0], ["Si", "2b", 0, 0, 0.5], ["Te", "8i", 0.2276, 0.2276, 0.3785]], "relaxed_in": "r²SCAN+rVV10", "starting_structure": "a calculated one, made by putting other elements into a structure from the Materials Project or the Crystallography Open Database and relaxing it with the learned potential PET-OMat"}, "ground_state": {"method": "r²SCAN+rVV10", "program": "our DFT code", "energy_above_hull_meV_per_atom": 13, "magnetic_order": "none"}, "notes_on_the_results": {"notes": ["Aligned by the mean electrostatic potential, HSE06's valence-band top lies 0.29 eV below r²SCAN+rVV10's, and its conduction-band bottom 0.19 eV above r²SCAN+rVV10's, whose gap is 0.64 eV with the supercell's settings. These values leave out spin–orbit coupling, which narrows the ground state's gap by 0.19 eV. Unless it is said below, a deep level stays put while those edges move, so its depth changes by that edge's shift.", "At a charge of +1, with one unpaired electron and 63% of the atoms' spin on four Te, it has 4 Te at 2.87 Å, where Si had 4 Te at 2.53 Å. At a charge of 0, it has 4 Te at 2.92 to 2.94 Å, where Si had 4 Te at 2.53 Å. At a charge of −1, with one unpaired electron and 72% of the atoms' spin on two Te, it has 4 Te at 2.91 to 3.31 Å, where Si had 4 Te at 2.53 Å, and lies 0.9 Å off the site.", "These energies put the crystal 13 meV per atom above its competing phases of other formulas, which is within the functional's error, so it is taken as level with them, which narrows the chemical potentials' range or fixes them.", "At a charge of +1 the defect can capture an electron from the conduction-band bottom, which frees 0.96 eV. The atoms then move, by 4.8 amu^½ Å in mass-weighted distance, and give 0.11 eV to phonons, so the emission peaks at 0.85 eV. Of that relaxation, 0.03 eV is the correction for the cell's size, mostly for the ions' polarisation beyond it. The motion and its forces are only those within the cell. They relax too little within the cell for the phonons' energy to be told from noise, but by a classical estimate the band is 0.18 eV wide at half its height at 300 K. As it came, that energy is 14 meV, for a Huang–Rhys factor of 7.9, which is only for information. The two states' parabolas cross 1.6 eV up, which is the classical barrier to capture without light. Any error in HSE06's gap passes into these energies. With so little relaxation the barrier can't be told from noise either. In our tests in GaN, this method's emission peaks were 0.15 to 0.9 eV too low.", "At a charge of +2 and −2, where it isn't stable, the last carriers may be the band's own, which only so small a cell holds near the defect. The level (+1/0) lies inside r²SCAN's own valence band, and would leave the gap if it moved with that edge to HSE06's. The level (0/−1) lies inside r²SCAN's own conduction band, and would leave the gap if it moved with that edge to HSE06's. The level (0/−1) lies so near the conduction-band bottom that the charge −1 may not be stable. Only the nearest neighbours are listed, so longer bonds may be left out."]}, "run_times": {"this_property": ["Our DFT code, r²SCAN single point, 2 runs (8 atoms): 8 s (36 k-points) and 8 s (147 k-points) on 4 vCPUs (AMD EPYC).", "Our DFT code, r²SCAN single point with band energies, 5 runs (8 atoms): from 7 s (5×5×5 k-mesh, bands at 11 k-points) to 16 s (5×5×5 k-mesh, bands at 61 k-points) on 4 vCPUs, summing to 55 s.", "Our DFT code, HSE06 single point with band energies (8 atoms, 75 k-points, bands at 2 k-points): 79 s on 16 vCPUs (AMD EPYC).", "Our DFT code, HSE06 single point (8 atoms, 75 k-points): 25 s on 16 vCPUs (Intel Xeon 6975P-C).", "Our DFT code, r²SCAN DFPT Γ-point phonons, permittivity and Born charges with their ground state (8 atoms, 147 k-points, further k-points of its own for the field's response): 4.5 min on 4 vCPUs (Intel Xeon 6975P-C).", "pydefect, finite-size charge corrections, 16 runs: 2 to 3 s each on 4 vCPUs, summing to 37 s.", "Its runs, timed or not, include those on the perfect crystal, and any on an element, but not those behind its hull of competing phases."]}}